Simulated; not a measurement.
{"formula": "SrMg2Sb2", "space_group": "P-3m1", "property": "large polarons", "method": {"name": "r²SCAN+rVV10, by Fröhlich's model and Feynman's solution of it, from the band masses, the Born charges and the vibrations at Γ, with the response to a field in r²SCAN", "program": "dft", "known_error": "In our tests on six simple semiconductors and halides, the electrons' coupling lay within 20% of the value that follows from measurements in five (listed by Devreese, arXiv:cond-mat/0004497) and was half of it in CuCl (whose measured phonon we took from memory), and holes, edges of d or f bands and compounds of Pb, Bi or Po weren't tested."}, "notes": ["Spin–orbit coupling is left out. Where the edge is made of the p, d or f levels of Sb, it can change a mass severalfold, and the other values change with the mass.", "Masses are in electron masses, at the polar phonons' energy from each band edge, and α is the Fröhlich coupling. The model leaves out short-range forces, which can trap a carrier whatever its α.", "The remaining notes are on the crystal's structure and ground state.", "The gap in r²SCAN+rVV10 is typically 20 to 30% too narrow, by our tests.", "With spin–orbit coupling a gap in r²SCAN+rVV10 is usually too narrow, so it needn't be nearer the real one than the gap without."], "caution": "Some of these results are doubtful; see the notes after them.", "structure": {"cell": {"a": 4.709, "c": 7.818}, "sites": [["Sr", "1a", 0, 0, 0], ["Mg", "2d", "1/3", "2/3", 0.3723], ["Sb", "2d", "1/3", "2/3", 0.7429]], "relaxed_in": "r²SCAN+rVV10", "starting_structure": "a measured one from the Crystallography Open Database"}, "values": {"electron_frohlich_coupling": 0.704, "electron_polaron_binding_meV": 17, "electron_polaron_mass_m_e": 0.37, "hole_frohlich_coupling": 0.696, "hole_polaron_binding_meV": 17, "hole_polaron_mass_m_e": 0.52, "mean_longitudinal_polar_phonon_meV": 25}, "ground_state": {"method": "r²SCAN+rVV10", "program": "dft", "energy_above_hull_meV_per_atom": 0, "magnetic_order": "none"}, "notes_on_the_results": {"notes": ["ε∞ is 8.48 and ε₀ is 13.6, and 1/ε∞ − 1/ε₀, as a mean over directions, is 0.0444. The longitudinal polar modes that screen most lie between 14 and 33 meV.", "Electrons, at M: the conductivity mass is 0.31, and α uses ⟨√m⟩² = 0.43. Summed over the polar modes, α is 0.70, and with a mean phonon of 25 meV the length √(ħ/2mω) is 18.9 Å. The polaron is bound by 17.4 meV, and its mass is 0.37. With the band's anisotropy, the coupling is taken to add to the polaron's mass as α = 0.97 would in a round band. By direction and band, the masses run from about 0.13 to 1.5 or more, so one mass stands for them only roughly.", "Holes, at Γ: the conductivity mass is 0.46, and α uses ⟨√m⟩² = 0.43, over 3 bands. Summed over the polar modes, α is 0.70, and with a mean phonon of 25 meV the length √(ħ/2mω) is 18.9 Å. The polaron is bound by 17.3 meV, and its mass is 0.52. By direction and band, the masses run from about 0.12 to 1.0 or more, so one mass stands for them only roughly.", "With so narrow a calculated gap, ε∞ and a light band's mass can be far off, and the polarons' values with them."]}, "run_times": {"this_property": ["r²SCAN+rVV10 finite-difference Γ-point phonons with their ground state (5 atoms, 144 k-points): 27 s on 16 vCPUs (AMD EPYC).", "r²SCAN DFPT permittivity and Born charges with their ground state (5 atoms, 144 k-points, 600-point k-mesh for the field's response in a reduced basis): 2.3 min on 4 vCPUs (AMD EPYC).", "r²SCAN+rVV10 single point with band energies, 2 runs (5 atoms, 75 k-points): 5 s (bands at 56 k-points) and 10 s (bands at 98 k-points) on 4 vCPUs (AMD EPYC).", "Together these used 18 vCPU-minutes."]}}